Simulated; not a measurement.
{"formula": "KBi4F13", "space_group": "I-4", "property": "point defect", "of": {"defect": "F vacancy", "site": ["F", "2c", 0, 0.5, 0.25]}, "method": {"name": "DD-RSH-CAM supercell at one k-point, with the atoms held where r²SCAN left them after a search in PBEsol, and corrected for its size", "program": "VASP 6.6.1, with our DFT code for the band gap and the permittivities, and pydefect 0.10.1 for the correction", "known_error": "Seven anion vacancies' levels were 0.2 eV from measured ones on average."}, "notes": ["A charge more negative than −1 would be unusual for this defect, and isn't counted.", "In our tests on seven alkali halides, DD-RSH-CAM's gap was within 0.45 eV of the measured one in five, and 0.8 and 1.3 eV too wide in the two fluorides. So this gap may be too wide, and levels may lie nearer one edge or both than is given.", "The remaining notes are on the crystal's structure and ground state.", "Without spin–orbit coupling, the gap in r²SCAN of a compound of Pb, Bi or Po can be far wider than the real one, as it is in PbTe and Bi₂Te₃.", "With spin–orbit coupling a gap in r²SCAN is usually too narrow, so it needn't be nearer the real one than the gap without."], "caution": "Some of these results are doubtful; see the notes after them.", "structure": {"cell": {"a": 9.131, "c": 6.227}, "sites": [["K", "2a", 0, 0, 0], ["Bi", "8g", 0.0552, 0.2998, 0.5072], ["F", "2c", 0, 0.5, 0.25], ["F", "8g", 0.0636, 0.3579, 0.893], ["F", "8g", 0.0879, 0.8561, 0.6723], ["F", "8g", 0.118, 0.7664, 0.2759]], "relaxed_in": "r²SCAN", "starting_structure": "a guess, made by putting other elements into another crystal's structure, and relaxing or resizing it with learned potentials"}, "values": {"host_band_gap_eV": 8.64, "stable_charges": null, "transition_levels": [{"charges": "+1/-1", "above_valence_band_eV": null, "below_conduction_band_eV": null}]}, "ground_state": {"method": "r²SCAN", "program": "our DFT code", "energy_above_hull_meV_per_atom": 0, "magnetic_order": "none"}, "notes_on_the_results": {"notes": ["Charges from +1 to −3 were calculated, in a supercell of 72 atoms whose images lie 11.1 Å apart. There, at one mean-value k-point, away from Γ, VASP relaxed 13 defect structures with PBEsol, and then, with r²SCAN, the best at each charge that the defect held. A relaxation stops, often at its first step in the second functional, once it is predicted to gain under 4 meV more in the first or 8 meV in the second, and that gain is counted. One that runs out of steps may have up to 50 meV left. The size correction (after Kumagai and Oba) uses a static permittivity of 19 to 31 by axis. Of three sites it is on the one that is lowest at a charge of +1, by 0.05 and 0.18 eV in PBEsol. Its other charges were started only there, and on another site its levels may differ. Of the four sites that F has, only three were calculated.", "VASP then ran DD-RSH-CAM on five of the defect's structures and on the perfect cell, with the atoms held. Those are the states that were stable in r²SCAN or might become so, and the hybrid hasn't tested any other charge. The valence-band top is the perfect cell's highest level, moved by r²SCAN's step from its k-point to the true top, and the gap of 8.6 eV is DD-RSH-CAM's by our DFT code. These values leave out spin–orbit coupling, which narrows the ground state's gap by 0.80 eV. DD-RSH-CAM's share of exact exchange falls from 100% at short range to 33% at long range, which is the inverse of the crystal's electronic permittivity, and is half way between at 0.4 Å.", "The study in r²SCAN has these doubts. At a charge of −1, but for the move of the conduction-band bottom to HSE06's, electrons are bound hardly more deeply than in the perfect crystal, if at all, and may lie on the host. So that charge isn't counted. At a charge of −3, but for the move of the conduction-band bottom to HSE06's, electrons are bound hardly more deeply than in the perfect crystal, if at all, and may lie on the host. So that charge isn't counted. A separate search, for the crystal's doping limits, found this defect lower, with a formation energy at the valence-band top of −4.28 eV at a charge of +2 and 6.26 eV at −1, though perhaps on another site. So a stable charge or a level may be missing or wrong here. Whether a charge more negative than +1 is stable isn't known, since that turns on an energy that this method can't give. The hybrid ran only on its structures, so a level beside a charge of −1 and −3 isn't settled here either.", "As the Fermi level rises through the gap, the defect's charge seems to go from +1 to −1, then −3. (+1/−1) isn't settled, and came out 6.51 eV above the valence-band top and 2.13 eV below the conduction-band bottom. It takes more than one electron at once (negative U), and there the charge 0 lies 0.55 eV higher. (−1/−3) isn't settled, and came out 6.57 eV above the valence-band top and 2.07 eV below the conduction-band bottom. It takes more than one electron at once (negative U), and there the charge −2 lies 0.33 eV higher.", "Counting from the valence-band top, the study from r²SCAN's energies, in HSE06's gap of 6.6 eV, has (+1/−1) at 4.96 eV; (−1/−3) at 5.30 eV. That puts (+1/−1) 1.64 eV and (−1/−3) 1.31 eV below HSE06's conduction-band bottom. Not all of that study's levels are settled.", "At a charge of +1, its 4 nearest Bi (at first 2.48 Å away) move about 0.1 Å outwards, and its 8 nearest F (at first 2.64 to 2.67 Å away) move by up to 0.5 Å inwards. At a charge of −1, its 4 nearest Bi (at first 2.48 Å away) move about 0.2 Å inwards, and its 8 nearest F (at first 2.64 to 2.67 Å away) move about 0.05 Å outwards. At a charge of −3, its 4 nearest Bi (at first 2.48 Å away) move by 0.2 to 0.7 Å inwards, and its 8 nearest F (at first 2.64 to 2.67 Å away) move by up to 0.7 Å outwards and 0.2 Å inwards.", "At a charge of −3, DD-RSH-CAM leaves a force of 0.8 eV/Å, net of any in the perfect cell, on an atom, so that state might gain up to some tenths of an eV by relaxing.", "At a charge of −3 the defect has more electrons than its kind usually holds. The extra electrons may be trapped on the host's atoms beside it, and no run shows whether they would be lower if trapped far away."]}, "run_times": {"this_property": ["Our DFT code, r²SCAN DFPT permittivity and Born charges with their ground state (18 atoms, 32 k-points, further k-points of its own for the field's response): 6 s on 16 vCPUs (AMD EPYC).", "Our DFT code, RPA@r²SCAN dielectric matrix at one q-point with its ground state (18 atoms, 3 k-points, 1,083 empty bands, 150 eV screening cutoff): 56 s on 16 vCPUs (Intel Xeon).", "Our DFT code, DD-RSH-CAM single point (18 atoms, 3×3×3 k-mesh): 66 s on 16 vCPUs (Intel Xeon).", "Our DFT code, DD-RSH-CAM's screened stand-in single point with band energies (18 atoms, 3×3×3 k-mesh, bands at 3 k-points): 1.9 min on 16 vCPUs (Intel Xeon).", "Our DFT code, HSE06 single point with band energies (18 atoms, 3×3×3 k-mesh, bands at 3 k-points): 64 s on 16 vCPUs (Intel Xeon).", "Our DFT code, r²SCAN single point with band energies (18 atoms, 5×5×5 k-mesh, bands at 4 k-points): 26 s on 4 vCPUs (Intel Xeon).", "Our DFT code, r²SCAN DFPT Γ-point phonons, permittivity and Born charges with their ground state (18 atoms, 32 k-points, further k-points of its own for the field's response): 33 s on 16 vCPUs (AMD EPYC).", "pydefect, finite-size charge corrections, 18 runs: 1 to 3 s each on 4 vCPUs (AMD EPYC), summing to 35 s.", "Its runs, timed or not, include those on the perfect crystal, and the semilocal search for the defect's structures."]}}